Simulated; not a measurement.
{"formula": "Y2Au4ZnGa3", "space_group": "P-4m2", "property": "optical response and colour of a metal", "method": {"name": "r²SCAN", "program": "dft", "known_error": "In our tests on 21 metals, its reflectance near 633 nm missed the measured one by 4 percentage points in the median, but by 19 to 28 in copper, TiN and AuAl₂, and in an earlier test by 38 in VN."}, "notes": ["The spectrum is that of independent particles, without local fields or spin–orbit coupling. The free electrons' damping isn't calculated, but taken as 0.1 eV. The transitions between bands are smeared by 0.1 eV, and their lifetimes, which would smooth peaks and dips, are left out.", "A reflectance is a flat surface's at normal incidence, and the colour is that of its mirror reflection in daylight. They and ε are means over polarisations. The film is free-standing and has that mean ε, and the sunlight is AM1.5G. The sphere is far smaller than the wavelength, and a value for a range is a mean over photon energy. The dip is the lowest clear local minimum from 390 to 750 nm, and its place is only rough.", "r²SCAN puts the filled d bands of Au too high, so any transitions from them begin too low, in a true metal by some tenths of an eV.", "The lowest plasmon is taken as the first energy at which ε₁ rises through zero with an ε₂ under 2, or under 5 if that zero is sharp. The strongest peak of energy loss can lie far higher. Over 8 eV ε₁ often grazes zero, so the plasmon can be many eV wide, and another zero could have counted. Its energy hasn't been tested against measurement."], "structure": {"cell": {"a": 4.299, "c": 10.556}, "sites": [["Y", "2g", 0, 0.5, 0.2518], ["Au", "1a", 0, 0, 0], ["Au", "1b", 0.5, 0.5, 0], ["Au", "2g", 0, 0.5, 0.6336], ["Zn", "1c", 0.5, 0.5, 0.5], ["Ga", "1d", 0, 0, 0.5], ["Ga", "2g", 0, 0.5, 0.8653]], "relaxed_in": "r²SCAN", "starting_structure": "a calculated one from the Alexandria database"}, "values": {"unscreened_plasma_energy_of_free_electrons_eV": 5.24, "least_unscreened_plasma_energy_over_polarisations_eV": 4.26, "polarisation_of_plasmon_and_onset": "across c", "lowest_plasmon_eV": 11.77, "interband_onset_eV": null, "reflectance_percent": {"450 nm": 46, "550 nm": 50, "633 nm": 65, "650 nm": 67}, "permittivity_at_633_nm": {"ε1": -8.8, "ε2": 11}, "dip_in_reflectance": {"wavelength_nm": 400, "reflectance_percent": 40}, "interband_ε2": {"0.5 eV": 76, "0.75 eV": 45, "1 eV": 29, "1.25 eV": 16, "1.5 eV": 19, "2 eV": 9.5, "3 eV": 9.1, "5 eV": 7.5}, "plasmonic_quality_−ε1/ε2_at_633_nm": 0.83, "colour_CIELAB": {"L*": 77, "a*": 7, "b*": 7, "C*": 9}, "sunlight_absorbed_by_an_opaque_piece_percent": 35, "daylight_through_a_10_nm_film_percent": 39, "width_of_hyperbolic_range_eV": 0.0, "absorption_of_a_small_sphere_in_water_um2_per_um3": {"400 to 700 nm": 24, "700 to 1350 nm": 5.3}, "mean_interband_ε2_from_800_to_2500_nm": 33}, "ground_state": {"method": "r²SCAN", "program": "dft", "energy_above_hull_meV_per_atom": 15, "magnetic_order": "none"}, "notes_on_the_results": {"notes": ["The free electrons' plasma energy is 5.24 eV (5.7 across c and 4.3 along c). The plasmon is given for light polarised across c, where the crystal conducts best. That polarisation's ε₁ first rises through zero at 3.00 eV, but with an ε₂ of 8.9 that is too damped to count as a plasmon. The lowest zero that is sharp, or has little loss, is the plasmon at 11.77 eV.", "Up to 8 eV, the mean ε₂ of the transitions between bands has a local peak of 11 at 3.8 eV. For light polarised across c, the ε₂ of the transitions between bands is already over 1 at 0.3 eV, the lowest energy that is looked at, so no onset is given. A clear window, in which it stays under 1 just above the plasmon, is looked for only where the plasmon lies under 5 eV.", "At 633 nm, depending on the polarisation, it reflects 62% across c and 71% along c, a contrast of 10 points by the unrounded values.", "The absorption of a small sphere of it in water has no strong, clear peak between 0.5 and 5 eV, but rises to 69 μm² per μm³ by 5 eV. The sphere's plasmon needs ε₁ near −3.5 and a small ε₂.", "From 3.00 eV to 3.17 eV, ε₁ is negative for one polarisation and positive for another, and that is the widest of several such stretches. But to count as hyperbolic it has to be larger in size than ε₂ in both, and no such range is 0.05 eV wide. Within that stretch it comes nearest at 3.02 eV, where ε is 0.25 + 9.0i across c and −0.22 + 9.7i along c."]}, "run_times": {"this_property": ["r²SCAN single point with independent-particle optics (10 atoms, 294 k-points, 147-point k-mesh for the optics, 145 bands, k·p interpolation between the k-points): 99 s on 4 vCPUs (AMD EPYC)."]}}